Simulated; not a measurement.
{"formula": "Sc3Ni8Ga", "space_group": "R3m", "property": "electric field gradients and quadrupole couplings", "method": {"name": "r²SCAN", "program": "our DFT code", "known_error": "In our tests on 74 crystals, 83 quadrupole couplings of various elements lay typically 10% from the measured ones, and within 25% four times in five, though small ones can be far off."}, "notes": ["The gradients are for atoms at rest. Vzz is the tensor's principal value of largest size. A coupling is the size of eQVzz/h, for the isotope's tabulated quadrupole moment Q (Stone, IAEA, INDC(NDS)-0833, 2021). A site's number counts its element's sites in the structure's order.", "The gradient at Ni1, Ni2, Ni3 and Ni4 is less sure than the known error says. In our repeats of gradients over 0.3 × 10²¹ V/m² that passed our other checks, our DFT code's and VASP's sizes differed by over a quarter at 17 of 48 sites of Ni and 12 of 44 of Ir, against 4% of all others."], "caution": "Some of these results are doubtful; see the notes after them.", "structure": {"cell": {"a": 4.794, "c": 23.506}, "sites": [["Sc", "3a", 0, 0, 0], ["Sc", "3a", 0, 0, 0.1281], ["Sc", "3a", 0, 0, 0.5114], ["Ni", "3a", 0, 0, 0.3163], ["Ni", "3a", 0, 0, 0.8164], ["Ni", "9b", 0.1671, 0.8329, 0.3997], ["Ni", "9b", 0.1675, 0.8325, 0.9004], ["Ga", "3a", 0, 0, 0.6344]], "relaxed_in": "r²SCAN", "starting_structure": "a calculated one from the Alexandria database"}, "values": {"sites": {"Sc1": {"Vzz_1e21_V_per_m2": -0.03}, "Sc2": {"Vzz_1e21_V_per_m2": -0.41, "asymmetry": 0.0, "isotope": "45Sc", "quadrupole_coupling_size_MHz": 2.21, "highest_NQR_line_MHz": 0.473}, "Sc3": {"Vzz_1e21_V_per_m2": 0.77, "asymmetry": 0.0, "isotope": "45Sc", "quadrupole_coupling_size_MHz": 4.07, "highest_NQR_line_MHz": 0.872}, "Ni1": {"Vzz_1e21_V_per_m2": -3.98, "asymmetry": 0.0, "isotope": "61Ni", "quadrupole_coupling_size_MHz": 15.6, "highest_NQR_line_MHz": 7.79}, "Ni2": {"Vzz_1e21_V_per_m2": -4.31, "asymmetry": 0.0, "isotope": "61Ni", "quadrupole_coupling_size_MHz": 16.9, "highest_NQR_line_MHz": 8.44}, "Ni3": {"Vzz_1e21_V_per_m2": -4.61, "asymmetry": 0.09, "isotope": "61Ni", "quadrupole_coupling_size_MHz": 18.1, "highest_NQR_line_MHz": 9.05}, "Ni4": {"Vzz_1e21_V_per_m2": -4.54, "asymmetry": 0.19, "isotope": "61Ni", "quadrupole_coupling_size_MHz": 17.8, "highest_NQR_line_MHz": 8.95}, "Ga": {"Vzz_1e21_V_per_m2": -0.45, "asymmetry": 0.0, "Vzz_axis": "along c (towards a neighbouring Sc)", "isotope": "69Ga", "quadrupole_coupling_size_MHz": 1.85, "highest_NQR_line_MHz": 0.923}}}, "ground_state": {"method": "r²SCAN", "program": "our DFT code", "energy_above_hull_meV_per_atom": 17, "magnetic_order": "none"}, "notes_on_the_results": {"notes": ["By Löwdin's projections, Ga's p orbital along the axis of Vzz holds 0.89 electrons, and the two across it 0.90 each on average. These counts move charge from anions to cations, so they compare only between sites with like neighbours, and to about 0.03 electron. In our tests an imbalance of under 0.2 electron followed the gradient poorly.", "At Sc1, Sc2, Sc3, Ni1, Ni2, Ni3 and Ni4, a coarser mesh of k-points may change the gradient by up to a quarter, or by 0.04 × 10²¹ V/m² where it is small.", "At Sc1 the asymmetry comes out as 0.00, and 45Sc's coupling and highest NQR line as 0.16 and 0.034 MHz. Only Vzz is given as a value, and it shows only that the gradient is near zero, since in a metal so small a one may be mostly the k-mesh's noise."]}, "run_times": {"this_property": ["Our DFT code, r²SCAN single point with electric field gradients (12 atoms, 1,323 k-points): 27 s on 16 vCPUs (AMD EPYC).", "Our DFT code, r²SCAN single point with electric field gradients (12 atoms, 784 k-points): 59 s on 4 vCPUs (AMD EPYC).", "Our DFT code, r²SCAN single point (12 atoms, 784 k-points): 87 s on 4 vCPUs (AMD EPYC).", "Together these used 17 vCPU-minutes."]}}